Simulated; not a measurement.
{"formula": "AgZnCr4Se8", "space_group": "F-43m", "property": "relaxed structure and formation energy", "method": {"name": "r²SCAN", "program": "dft", "known_error": "On magnetic metals in our tests, it missed measured formation enthalpies by 0.08 eV per atom and volumes by 2% on average. Its competing phases and elements may have used any of our builds. Put on one zero, their energies agreed within 0.13 meV per atom in nine of ten, but about one magnetic run in fifty ended in another state."}, "notes": ["A learned potential took the relaxation's first steps, and DFT finished it. No distortion of lower symmetry was looked for, except any that an order of spins or orbitals brings, so the crystal may be unstable against one.", "The hull is built from a list of measured and predicted phases of these elements, in the same method. Most of those were relaxed by a learned potential and then loosely by DFT, which in a few left the potential's cell as it was.", "In our tests the cohesive energies of 22 transition metals missed by 0.4 eV per atom on average, and a compound carries its elements' errors in proportion.", "The states at the Fermi level are averaged over about 0.1 eV.", "A label such as Se1 counts that element's sites, in the structure's order.", "Our list of phases has no other structure of this formula, so none was compared.", "Without a U, r²SCAN can turn an insulating sulfide or selenide with moments into a metal, as r²SCAN did GaV₄S₈ in our tests, though most such metals had no gap in HSE06 either.", "r²SCAN can give a metal moments that are too large, or that the real one lacks, and can choose the wrong order."], "structure": {"cell": {"a": 10.609}, "sites": [["Ag", "4a", 0, 0, 0], ["Zn", "4c", 0.25, 0.25, 0.25], ["Cr", "16e", 0.6259, 0.6259, 0.6259], ["Se", "16e", 0.3844, 0.3844, 0.3844], ["Se", "16e", 0.8618, 0.8618, 0.8618]], "relaxed_in": "r²SCAN", "before_relaxation": {"source": "a guess, made by putting other elements into another crystal's structure, and relaxing or resizing it with learned potentials", "space_group": "F-43m", "cell": {"a": 10.632}, "sites": [["Ag", "4a", 0, 0, 0], ["Zn", "4c", 0.25, 0.25, 0.25], ["Cr", "16e", 0.6258, 0.6258, 0.6258], ["Se", "16e", 0.3841, 0.3841, 0.3841], ["Se", "16e", 0.8614, 0.8614, 0.8614]]}}, "values": {"formation_energy_eV_per_atom": -0.755, "energy_above_hull_meV_per_atom": 6, "cohesive_energy_eV_per_atom": 3.51, "band_gap_eV": 0.0, "states_at_fermi_level_per_eV_per_atom": 0.37, "unenhanced_sommerfeld_coefficient_mJ_per_K2_per_mol_of_atoms": 0.87, "density_g_per_cm3": 5.64, "volume_Å3_per_atom": 21.32, "magnetic_order": "ferromagnetic", "kind_of_order_is_decided_in_this_method": true, "net_moment_μB_per_formula_unit": 11.21, "dimensions_of_bonding": 3, "is_polar": false, "nearest_neighbours_Å": {"Zn–Se": 2.47, "Cr–Se": 2.51, "Ag–Se": 2.54}, "neighbours": {"Ag": "4 Se at 2.54 Å [AgSe₄ tetrahedron]", "Zn": "4 Se at 2.47 Å [ZnSe₄ tetrahedron]", "Cr": "6 Se (3 at 2.51 and 3 at 2.57 Å) [CrSe₆ octahedron, angles 84 to 96°]", "Se1": "1 Zn at 2.47 Å and 3 Cr at 2.57 Å", "Se2": "3 Cr at 2.51 Å and 1 Ag at 2.54 Å"}, "shortest_distances_of_other_pairs_Å": {"Cr–Cr": 3.72}, "lowest_mixture_of_other_formulas": [{"formula": "ZnCr2Se4", "space_group": "Fd-3m", "share_of_atoms": 0.5, "formation_energy_eV_per_atom": -0.869, "structure_is_from": "the Materials Project"}, {"formula": "AgCr2Se4", "space_group": "Fd-3m", "share_of_atoms": 0.5, "formation_energy_eV_per_atom": -0.652, "structure_is_by_analogy": true}], "energy_above_that_mixture_meV_per_atom": 6}, "notes_on_the_results": {"notes": ["Through its 4 Se, Ag shares corners with 12 Cr. Through its 4 Se, Zn shares corners with 12 Cr. Through its 6 Se, Cr shares edges with 6 Cr, and corners with 3 Ag and 3 Zn.", "The formation energy is relative to fcc Ag, hcp Zn, antiferromagnetic bcc Cr and trigonal Se.", "The relaxed crystal is itself among the listed phases, one built by analogy with a form of AgCdCr₄Se₈.", "Its Fermi level lies about 0.3 eV below a gap of about 0.8 eV, with 1 hole between them for every 14 atoms."]}, "run_times": {"relaxation_and_ground_state": ["The learned potential PET-OMat, first guess at the structure, which DFT may not use (14 atoms): 11 s on 4 vCPUs (Intel Xeon).", "r²SCAN single point, 4 runs (14 atoms): from 13 s (5×5×5 k-mesh, light settings) to 26 s (128 k-points, spin-polarised, light settings) on 4 vCPUs (AMD EPYC), summing to 76 s.", "r²SCAN single point, 8 runs (spin-polarised): from 13 s (14 atoms, 5×5×5 k-mesh, light settings) to 91 s (28 atoms, 256 k-points) on 16 vCPUs (AMD EPYC), summing to 4.4 min.", "r²SCAN relaxation, 2 runs (spin-polarised, 5 steps): 19 s (14 atoms, 5×5×5 k-mesh) and 43 s (28 atoms, 64 k-points) on 16 vCPUs (AMD EPYC).", "r²SCAN single point with band energies, 2 runs (14 atoms, 8×8×8 k-mesh, spin-polarised): 22 s (bands at 2 k-points) and 35 s (bands at 47 k-points) on 16 vCPUs (AMD EPYC).", "Together these used 1.8 vCPU-hours."]}}